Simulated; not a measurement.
{"formula": "Rb2LiLaCl6", "space_group": "Fm-3m", "property": "spin–orbit splittings at the band edges", "method": {"name": "r²SCAN with spin–orbit coupling", "program": "dft", "known_error": "In our tests on 11 semiconductors with no atom heavier than tellurium, r²SCAN's split-off energies were typically 5% under the measured ones (in Carrier and Wei, arXiv:cond-mat/0403409), while its gaps are usually too narrow, and its spin splittings have had only one test against measurement (Sakano et al., arXiv:1205.3005)."}, "notes": ["The bands, and so the gap, were made self-consistent with spin–orbit coupling, with no atom moved.", "The crystal has an inversion, which with time reversal keeps every level twofold, so no band's spins are split.", "The remaining notes are on the crystal's structure and ground state.", "The gap of a halide in r²SCAN+rVV10 is typically 25 to 35% too narrow, by our tests."], "values": {"r²SCAN_gap_without_the_coupling_eV": 5.26, "r²SCAN_gap_with_the_coupling_eV": 5.19, "valence_top_at": "Γ", "conduction_bottom_at": "Γ", "valence_split_off_energy_eV": 0.064, "valence_spin_splitting_meV": 0, "valence_spin_splitting_coefficient_α_eV_Å": 0, "conduction_spin_splitting_meV": 0, "conduction_spin_splitting_coefficient_α_eV_Å": 0}, "structure": {"cell": {"a": 10.512}, "sites": [["Rb", "8c", 0.25, 0.25, 0.25], ["Li", "4a", 0, 0, 0], ["La", "4b", 0.5, 0.5, 0.5], ["Cl", "24e", 0.2388, 0, 0]], "relaxed_in": "r²SCAN+rVV10", "starting_structure": "a calculated one from the Alexandria database"}, "ground_state": {"method": "r²SCAN+rVV10", "program": "dft", "energy_above_hull_meV_per_atom": 63, "magnetic_order": "none"}, "notes_on_the_results": {"notes": ["Without the coupling, the valence edge at Γ is a threefold level. With it, the edge there is fourfold, counting spins, and a twofold level lies 64 meV lower, which is the split-off energy.", "Without the coupling, the conduction edge isn't a threefold level that lies clear of the other bands, so it gets no split-off energy."]}, "run_times": {"this_property": ["r²SCAN single point, 2 runs (10 atoms): 3 s (3×3×3 k-mesh) and 12 s (5×5×5 k-mesh) on 4 vCPUs (Intel Xeon).", "r²SCAN single point with band energies, 2 runs (10 atoms, 3×3×3 k-mesh): 5 s (bands at 20 k-points) and 10 s (bands at 2 k-points) on 4 vCPUs (Intel Xeon).", "r²SCAN+SOC single point with band energies (10 atoms, 3×3×3 k-mesh, with a search for the band edges over many further k-points): 8 s on 16 vCPUs (Intel Xeon).", "Together these used 4.1 vCPU-minutes."]}}